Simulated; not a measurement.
{"formula": "CaUSbO2", "space_group": "I4mm", "property": "band gap", "method": {"name": "HSE06, without phonons or spin–orbit coupling", "program": "dft", "known_error": "In our tests HSE06 left no gap in two magnets that are measured to have one of about 1 eV or more."}, "notes": ["The calculation keeps the crystal's symmetry, so it could miss a gap that needs orbitals or charges to order, or atoms to pair.", "The remaining notes are on the crystal's structure and ground state.", "A partly filled 5f shell has several states in r²SCAN, and a calculation can end in one that is up to 0.1 eV per atom above the lowest, with another gap and another ranking of the magnetic orders. In our tests, r²SCAN's volumes for metals with moments on uranium ran from 4% too small to 7% too large.", "DFT can miss strong correlation in the 5f bands of uranium, so the real states at the Fermi level may be quite different.", "Without a U, r²SCAN can turn an insulating oxide or halide with moments into a metal.", "r²SCAN can give a metal moments that are too large, or that the real one lacks, and can choose the wrong order."], "caution": "The crystal's structure or ground state is in some doubt; see the notes after the results.", "structure": {"cell": {"a": 3.884, "c": 13.111}, "sites": [["Ca", "2a", 0, 0, 0], ["U", "2a", 0, 0, 0.322], ["Sb", "2a", 0, 0, 0.6606], ["O", "4b", 0, 0.5, 0.3986]], "relaxed_in": "r²SCAN", "starting_structure": "a calculated one from the Alexandria database"}, "values": {"band_gap_eV": 0.0}, "ground_state": {"method": "r²SCAN", "program": "dft", "energy_above_hull_meV_per_atom": 31, "band_gap_eV": 0.0, "band_gap_with_spin_orbit_eV": 0.0, "magnetic_order": "antiferromagnetic", "kind_of_order_is_decided_in_this_method": false}, "notes_on_the_results": {"notes": ["The remaining notes are on the crystal's structure and ground state.", "The ground state's moments on uranium are the spins alone, without the orbital moments that spin–orbit coupling brings. The real moments on uranium, and their order, may be quite different, and in many such metals they vanish.", "The magnetic order is undecided, since the lowest states are too close to rank with confidence.", "In its magnetic order, a distortion shifts atoms by up to 0.02 Å, which is averaged out in the structure that is given.", "Spin–orbit coupling takes the ground state's density of states at the Fermi level from 0.30 to 0.37 per eV per atom."]}, "run_times": {"this_property": ["HSE06 single point with band energies (20 atoms, 48 k-points, bands at 7 k-points, spin-polarised): 2.3 h on 32 vCPUs (Intel Xeon).", "PBEsol+U single point, with its SCF unconverged (20 atoms, 12 k-points, spin-polarised): 65 s on 4 vCPUs (Intel Xeon).", "PBEsol+U single point, 3 runs (20 atoms, 12 k-points, spin-polarised): 26 s to 4.8 min each on 4 vCPUs (Intel Xeon), summing to 6.0 min.", "PBEsol+U search for the lowest filling of the orbitals (20 atoms, 12 k-points, spin-polarised, light settings): 6.5 min on 4 vCPUs (Intel Xeon).", "HSE06 single point with band energies, with its SCF unconverged, 2 runs (20 atoms, 48 k-points, bands at 7 k-points, spin-polarised): 5.6 to 11 min each on 32 vCPUs (Intel Xeon).", "Together these used 83 vCPU-hours."]}}